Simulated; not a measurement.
{"formula": "SrGe2P2", "space_group": "P4_2mc", "property": "point defect", "of": {"defect": "C on P's site"}, "method": {"name": "r²SCAN supercell at one k-point, searched from several starting structures in PBEsol, corrected for its size, and set against HSE06's band edges", "program": "VASP 6.6.1, with our DFT code for the band edges and the permittivity, and pydefect 0.10.1 for the correction", "known_error": "Twenty-four acceptors' levels were 0.26 eV from measured ones on average, and mostly too deep; formation energies were 0.5 eV off for Schottky and Frenkel pairs, nearly all in halides, and a like calculation of neutral oxygen vacancies was 0.8 eV off."}, "notes": ["Charges from +1 to −3 were calculated, in a supercell of 60 atoms whose images lie 10.7 Å apart. There, at one mean-value k-point, away from Γ, VASP relaxed 19 defect structures with PBEsol, and then, with r²SCAN, the best at each charge that the defect held. A relaxation stops, often at its first step in the second functional, once it is predicted to gain under 4 meV more in the first or 8 meV in the second, and that gain is counted. One that runs out of steps may have up to 50 meV left. The size correction (after Kumagai and Oba) uses a static permittivity of 17 to 21 by axis.", "Only the nearest neighbours are listed, so longer bonds may be left out."], "values": {"host_band_gap_eV": 1.12, "stable_charges": [0, -1], "transition_levels": [{"charges": "0/-1", "above_valence_band_eV": 0.01, "below_conduction_band_eV": 1.11, "kind": "shallow acceptor"}], "formation_energy_with_fermi_level_at_valence_band_top_eV": {"+1": 3.75, "0": 3.39, "-1": 3.4}, "formation_energy_with_fermi_level_in_mid_gap_eV": 2.84, "growth_for_these_energies": {"favours_the_defect": "most", "chemical_potentials_from_elements_at_0_K_eV": {"C": 0.0, "P": -0.17}, "in_equilibrium_with": ["the phases into which the crystal would decompose, in its place", "elemental C", "elemental Ge", "solid SrP₃ from the Materials Project", "solid Sr₃Ge₂P₄ from the Materials Project"]}}, "structure": {"cell": {"a": 7.532, "c": 8.321}, "sites": [["Sr", "2a", 0, 0, 0], ["Sr", "2c", 0, 0.5, 0.0297], ["Ge", "4e", 0.1655, 0.5, 0.6195], ["Ge", "4e", 0.3301, 0.5, 0.3674], ["P", "8f", 0.2302, 0.2433, 0.7603]], "relaxed_in": "r²SCAN", "starting_structure": "a guess, made by putting other elements into another crystal's structure, and relaxing or resizing it with learned potentials"}, "ground_state": {"method": "r²SCAN", "program": "our DFT code", "energy_above_hull_meV_per_atom": 21, "magnetic_order": "none"}, "notes_on_the_results": {"notes": ["Aligned by the mean electrostatic potential, HSE06's valence-band top lies 0.23 eV below r²SCAN's, and its conduction-band bottom 0.14 eV above r²SCAN's, whose gap is 0.75 eV with the supercell's settings. Unless it is said below, a deep level stays put while those edges move, so its depth changes by that edge's shift.", "The level (0/−1) is shallow: no deeper state of its hole was found by a search that began in PBEsol, and a hydrogen-like model with a calculated band mass of 0.34 free-electron masses binds it by roughly 0.012 eV. No positive state was found to be stable in the gap (though the crossing (+1/−1) lies only 0.17 eV inside the valence band).", "At a charge of −1, it has 2 Ge at 1.94 Å, where P had 2 Ge at 2.31 Å.", "At a charge of +1 it or the atoms near it can rearrange, but the best such structure that was found misses being stable by 0.36 eV where it comes nearest: it has 1 P at 1.73 Å and 2 Ge at 1.98 to 2.02 Å, where P had 2 Ge at 2.31 Å, and lies 0.7 Å off the site, and one P atom has moved 1.8 Å towards the defect's site.", "These energies put the crystal 21 meV per atom above its competing phases of other formulas, which is within the functional's error, so it is taken as level with them, which narrows the chemical potentials' range or fixes them.", "The remaining notes are on the crystal's structure and ground state.", "At its size, the gap in r²SCAN is typically 20 to 40% too narrow, by our tests, and can be under half the real one."]}, "run_times": {"this_property": ["Our DFT code, r²SCAN single point (20 atoms, 3×3×3 k-mesh): 15 s on 4 vCPUs (AMD EPYC).", "Our DFT code, HSE06 single point with band energies (20 atoms, 32 k-points, bands at 2 k-points): 2.7 min on 16 vCPUs (AMD EPYC).", "Our DFT code, r²SCAN single point with band energies (20 atoms, 54 k-points, bands at 4 k-points): 21 s on 4 vCPUs (AMD EPYC).", "Our DFT code, r²SCAN DFPT Γ-point phonons, permittivity and Born charges with their ground state (20 atoms, 48 k-points, 6×6×6 k-mesh for the density and further k-points of its own for the field's response): 3.0 min on 16 vCPUs (Intel Xeon).", "pydefect, finite-size charge corrections, 27 runs: 2 to 4 s each on 4 vCPUs, summing to 77 s.", "Its runs, timed or not, include those on the perfect crystal, and any on an element, but not those behind its hull of competing phases."]}}